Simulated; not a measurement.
{"formula": "CrGe2", "space_group": "Pnma", "property": "Bader charges", "method": {"name": "r²SCAN, with Bader's analysis of the density", "program": "our DFT code", "known_error": "In our tests on over 100 crystals, our DFT code's and VASP's mean charges of an element differed by 0.01 e in the median, and by about 0.3 e at most, in perchlorates, where our DFT code's match a calculation with all the electrons."}, "notes": ["A Bader charge is not an oxidation state: in a salt it's usually smaller, and in an alloy it also counts how the atoms share the space.", "Our own script averages the atoms' charges, and gives any maximum of the density on a bond between two like atoms of a non-metal or metalloid to those atoms.", "Electrons between the atoms, as in an electride, count as an atom's unless the density has a maximum there.", "The remaining notes are on the crystal's structure and ground state.", "r²SCAN puts the magnetic metals Cr, Fe and Co too low in energy beside many of their compounds, so one that has been made can seem unstable, most of all where that element is among its competing phases.", "r²SCAN can give a metal moments that are too large, or that the real one lacks, and can choose the wrong order.", "r²SCAN's large moments on Cr made several metals' volumes over 5% too large in our tests."], "caution": "The crystal's structure or ground state is in some doubt; see the notes after the results.", "values": {"mean_charges_e": {"Cr": 0.69, "Ge": -0.35}, "mean_basin_volumes_Å3": {"Cr": 11.6, "Ge": 17.5}}, "structure": {"cell": {"a": 6.263, "b": 3.538, "c": 8.399}, "sites": [["Cr", "4c", 0.2477, 0.25, 0.172], ["Ge", "4c", 0.3629, 0.25, 0.4591], ["Ge", "4c", 0.4359, 0.25, 0.8647]], "relaxed_in": "r²SCAN", "starting_structure": "a guess, made by putting other elements into another crystal's structure, and relaxing or resizing it with learned potentials"}, "ground_state": {"method": "r²SCAN", "program": "our DFT code", "energy_above_hull_meV_per_atom": 133, "magnetic_order": "antiferromagnetic"}, "notes_on_the_results": {"notes": ["The remaining notes are on the crystal's structure and ground state.", "Learned potentials relaxed some other structures of this formula and put them higher, and DFT didn't calculate them, so one may still be lower."]}, "run_times": {"this_property": ["Our DFT code, r²SCAN single point with Bader charges (12 atoms, 490 k-points, spin-polarised): 64 s on 16 vCPUs (AMD EPYC)."]}}